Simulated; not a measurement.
{"material": "Pt₅Ga₃ on AlP(001)", "family": "metallic compounds on III–V and II–VI semiconductors", "design": {"semiconductor": "AlP", "face": "(001)", "contact": "Pt5Ga3"}, "name": "Pt₅Ga₃ on AlP(001)", "semiconductor": "AlP", "semiconductor_face": "(001)", "contact": "Pt5Ga3", "contact_structure": "relaxed from COD 1523253", "contact_space_group": "Cmmm", "spin": "none, so any magnetic order is left out", "terminating_element": null, "segregated_element": null, "method": "Periodic cells of alternating semiconductor and contact, each with two interfaces and its own orientation of the contact, which takes the strain. The learned potential PET-MAD chose each cell's endings and arrangement. Our DFT code then relaxed all but the semiconductor's middle in r²SCAN (PAW, 480 eV). A barrier joins r²SCAN's Fermi level to the bulk's HSE06 band edges through the electrostatic potential in that middle, with spin–orbit coupling in the valence edge. It and the interface energy are means of the cell's two interfaces. The interface energy is against the bulk semiconductor and the strained contact, whose strain energy is the learned potential's, at the chemical potentials given, which are in the middle of any range that is left free, and against the pure element for any added atoms. That with no reservoir has each cell at the potentials that favour it least, of those that the two crystals allow. A relaxation has settled once its forces are under 0.12 eV/Å and the next step promises under 0.03 eV, or once they are under 0.35 eV/Å and two steps have gained under 0.03 eV.", "check_against_measurements": {"summary": "This method failed its comparison with measurements on such contacts. Against 47 published barriers of cleanly laid contacts on III–V crystals, nearly all pure metals and two on an antimony-covered face, it was 0.30 eV off (root mean square), and 0.19 eV too low on average. The difference between two contacts on one crystal was 0.22 eV off, which is worse than the 0.17 eV of predicting none, though the difference between two semiconductors under one metal did beat that. These compounds, the ordered alloys and interface energies are unchecked. So these values are this method's, and aren't known to be a real contact's.", "properties": {}}, "notes": ["every interface is clean and at 0 K; the search lets the outer 3 to 4 Å of each crystal mix, which for a reactive metal can take up most or all of the contact, as that may be only 11 Å thick", "the search is short and can miss the lowest arrangement, and the barriers have no image lowering or band bending", "the k-mesh is shifted to leave out the zone's centre, so states at a band's very edge aren't sampled; a negative barrier means that the Fermi level lies in the band, and its size is rough", "VASP supplied the band edges' small steps from the k-mesh to the true extrema, and the spin–orbit shift"], "caution": "Some of these results are doubtful; see the notes after them.", "electron_barrier_eV": 0.69, "hole_barrier_eV": 1.57, "hse06_band_gap_eV": 2.26, "interface_energy_J_per_m2": 0.3, "interface_energy_with_no_reservoir_J_per_m2": 1.09, "values_are": "means over the cells", "cells_without_a_result": 0, "barrier_standard_error_eV": 0.07, "barrier_standard_error_is": "from the 0.14 eV by which such a contact's cells usually scatter", "chemical_potentials_against_the_elements_eV": {"Al": -0.75, "P": -0.75, "Pt": -0.47, "Ga": -0.78}, "cells": [{"contact_face": "(010)", "contact_strains_percent": [3.4, -2.2], "area_angstrom2": 59.9, "formula": "Al38Ga24P32Pt40", "electron_barrier_eV": 0.74, "hole_barrier_eV": 1.52, "interface_energy_J_per_m2": 0.34, "k_mesh": [4, 4, 1], "largest_force_eV_per_angstrom": 0.064, "relaxation_settled": true, "thickest_mixed_layer_angstrom": 0.0, "contact_atoms": 64, "contact_atoms_over_3.6_angstrom_from_the_semiconductors": 46, "structure_from_the_learned_potential": {"lattice_angstrom": [[7.738, 0.0, 0.0], [0.0, 7.738, 0.0], [1.823, -3.872, 40.155]], "species": ["Pt", "Ga", "Ga", "Pt", "Pt", "Pt", "Pt", "Ga", "Pt", "Ga", "Ga", "Ga", "Pt", "Pt", "Pt", "Pt", "Al", "Al", "Al", "Al", "Al", "P", "P", "P", "P", "Al", "Al", "Al", "Al", "P", "P", "P", "P", "Al", "Al", "Al", "Al", "P", "P", "P", "P", "Al", "Al", "Al", "Al", "P", "P", "P", "P", "Al", "Al", "Al", "Al", "P", "P", "P", "P", "Al", "Al", "Al", "Al", "P", "P", "P", "P", "Al", "Al", "Al", "Al", "P", "P", "P", "P", "Al", "Al", "Al", "Al", "P", "P", "P", "P", "Al", "Al", "Al", "Al", "Al", "Pt", "Pt", "Pt", "Pt", "Pt", "Pt", "Ga", "Ga", "Ga", "Ga", "Pt", "Pt", "Pt", "Pt", "Ga", "Ga", "Ga", "Ga", "Pt", "Pt", "Pt", "Pt", "Pt", "Pt", "Ga", "Ga", "Pt", "Pt", "Pt", "Pt", "Ga", "Ga", "Ga", "Ga", "Pt", "Pt", "Pt", "Pt", "Pt", "Pt", "Ga", "Ga", "Pt", "Pt", "Pt", "Pt", "Ga", "Ga"], "cartesian_positions_angstrom": [[1.696, 5.807, -16.377], [7.842, 7.667, -15.729], [7.837, 3.956, -15.725], [1.623, 1.941, -15.794], [6.132, 1.94, -15.657], [3.859, 4.03, -15.582], [3.862, 7.584, -15.583], [5.618, 5.806, -15.34], [7.747, 5.815, -14.001], [3.98, 1.94, -14.011], [7.709, 1.938, -13.675], [2.65, 5.805, -13.974], [2.004, 0.366, -13.396], [2.002, 3.506, -13.391], [5.785, 3.688, -13.334], [5.781, 0.187, -13.334], [5.874, 5.808, -12.159], [0.155, 0.037, -11.746], [0.154, 3.83, -11.74], [3.81, 3.762, -11.719], [3.808, 0.112, -11.72], [3.898, 5.806, -10.357], [7.699, 5.803, -10.306], [0.013, 1.932, -10.247], [3.876, 1.936, -10.203], [5.83, 1.934, -8.895], [1.95, 5.808, -8.919], [1.925, 1.936, -8.889], [5.784, 5.805, -8.861], [1.936, 3.884, -7.541], [1.936, 7.729, -7.537], [5.802, 3.866, -7.52], [5.804, 0.004, -7.519], [3.868, 3.873, -6.151], [3.87, -0.003, -6.15], [0.001, 3.877, -6.152], [0.001, -0.007, -6.151], [3.869, 5.804, -4.788], [3.869, 1.935, -4.788], [0.0, 5.804, -4.788], [0.0, 1.935, -4.788], [5.804, 1.935, -3.42], [5.804, 5.804, -3.42], [1.935, 1.935, -3.42], [1.935, 5.804, -3.42], [5.804, 3.869, -2.052], [5.804, 0.0, -2.052], [1.935, 3.869, -2.052], [1.935, 0.0, -2.052], [0.0, 0.0, -0.684], [0.0, 3.869, -0.684], [3.869, 0.0, -0.684], [3.869, 3.869, -0.684], [0.0, 1.935, 0.684], [0.0, 5.804, 0.684], [3.869, 1.935, 0.684], [3.869, 5.804, 0.684], [1.935, 5.804, 2.052], [1.935, 1.935, 2.052], [5.804, 5.804, 2.052], [5.804, 1.935, 2.052], [1.935, 0.0, 3.42], [1.935, 3.869, 3.42], [5.804, 0.0, 3.42], [5.804, 3.869, 3.42], [3.869, 3.869, 4.788], [3.869, 0.0, 4.788], [7.738, 3.869, 4.788], [7.738, 0.0, 4.788], [3.906, 5.804, 6.165], [3.878, 1.934, 6.172], [7.705, 5.804, 6.16], [7.725, 1.934, 6.165], [1.934, 5.804, 7.434], [1.928, 1.935, 7.491], [5.806, 1.933, 7.561], [5.809, 5.802, 7.608], [5.81, 0.026, 8.934], [5.81, 3.839, 8.934], [1.926, 3.89, 8.905], [1.927, 7.717, 8.905], [3.895, 3.723, 10.409], [3.896, 0.153, 10.409], [7.705, 3.717, 10.437], [7.703, 0.156, 10.436], [1.924, 5.806, 10.567], [3.934, 5.809, 11.935], [7.663, 5.808, 11.994], [4.183, 1.939, 12.139], [7.372, 1.937, 12.194], [1.931, 3.718, 12.321], [1.931, 0.165, 12.318], [5.816, 4.047, 12.425], [5.816, 7.572, 12.428], [1.936, 5.812, 13.871], [1.676, 1.941, 14.052], [4.001, 3.994, 14.206], [3.998, 7.623, 14.206], [7.625, 3.97, 14.381], [7.628, 7.642, 14.381], [5.729, 1.943, 14.5], [5.75, 5.81, 14.804], [1.777, -0.002, 16.26], [1.777, 3.877, 16.259], [3.373, 5.806, 16.259], [3.367, 1.938, 15.971], [0.161, 5.805, 16.54], [0.194, 1.937, 16.454], [5.646, 0.133, 16.407], [5.645, 3.753, 16.412], [5.613, 5.815, 17.965], [5.617, 1.94, 18.195], [3.509, 0.167, 18.191], [3.508, 3.708, 18.194], [7.476, -0.008, 18.504], [7.477, 3.881, 18.506], [1.752, 5.809, 18.592], [1.658, 1.94, 18.694], [5.693, -0.076, 20.362], [5.69, 3.951, 20.359], [7.352, 5.805, 20.672], [7.262, 1.936, 20.523], [4.037, 5.806, 19.934], [4.08, 1.935, 20.334], [1.819, -0.059, 20.408], [1.818, 3.941, 20.411], [1.822, 5.81, 22.212], [1.803, 1.939, 21.986], [7.782, 0.142, 22.633], [7.782, 3.733, 22.634], [3.973, -0.27, 22.206], [3.975, 4.143, 22.206], [5.859, 5.808, 22.88], [5.705, 1.94, 22.54]]}, "structure_relaxed_in_r2scan": {"lattice_angstrom": [[7.738, 0.0, 0.0], [0.0, 7.738, 0.0], [1.863, -3.869, 40.156]], "species": ["Pt", "Ga", "Ga", "Pt", "Pt", "Pt", "Pt", "Ga", "Pt", "Ga", "Ga", "Ga", "Pt", "Pt", "Pt", "Pt", "Al", "Al", "Al", "Al", "Al", "P", "P", "P", "P", "Al", "Al", "Al", "Al", "P", "P", "P", "P", "Al", "Al", "Al", "Al", "P", "P", "P", "P", "Al", "Al", "Al", "Al", "P", "P", "P", "P", "Al", "Al", "Al", "Al", "P", "P", "P", "P", "Al", "Al", "Al", "Al", "P", "P", "P", "P", "Al", "Al", "Al", "Al", "P", "P", "P", "P", "Al", "Al", "Al", "Al", "P", "P", "P", "P", "Al", "Al", "Al", "Al", "Al", "Pt", "Pt", "Pt", "Pt", "Pt", "Pt", "Ga", "Ga", "Ga", "Ga", "Pt", "Pt", "Pt", "Pt", "Ga", "Ga", "Ga", "Ga", "Pt", "Pt", "Pt", "Pt", "Pt", "Pt", "Ga", "Ga", "Pt", "Pt", "Pt", "Pt", "Ga", "Ga", "Ga", "Ga", "Pt", "Pt", "Pt", "Pt", "Pt", "Pt", "Ga", "Ga", "Pt", "Pt", "Pt", "Pt", "Ga", "Ga"], "cartesian_positions_angstrom": [[1.729, 5.806, -16.44], [7.854, 7.648, -15.845], [7.854, 3.966, -15.843], [1.619, 1.938, -15.665], [6.19, 1.937, -15.67], [3.86, 3.996, -15.61], [3.86, 7.617, -15.61], [5.589, 5.807, -15.337], [7.746, 5.808, -14.077], [3.984, 1.937, -14.045], [7.714, 1.937, -13.659], [2.652, 5.806, -14.042], [2.008, 0.339, -13.388], [2.008, 3.535, -13.388], [5.784, 3.687, -13.349], [5.784, 0.188, -13.349], [5.925, 5.806, -12.196], [0.163, 0.033, -11.751], [0.163, 3.84, -11.75], [3.82, 3.786, -11.728], [3.82, 0.088, -11.728], [3.888, 5.806, -10.347], [7.707, 5.806, -10.312], [0.004, 1.936, -10.268], [3.866, 1.936, -10.235], [5.817, 1.936, -8.919], [1.951, 5.805, -8.916], [1.923, 1.936, -8.908], [5.782, 5.805, -8.872], [1.93, 3.88, -7.541], [1.93, 7.73, -7.541], [5.8, 3.864, -7.529], [5.801, 0.007, -7.528], [3.865, 3.873, -6.162], [3.866, -0.003, -6.162], [-0.003, 3.875, -6.162], [-0.002, -0.005, -6.162], [3.869, 5.804, -4.788], [3.869, 1.935, -4.788], [0.0, 5.804, -4.788], [0.0, 1.935, -4.788], [5.804, 1.935, -3.42], [5.804, 5.804, -3.42], [1.935, 1.935, -3.42], [1.935, 5.804, -3.42], [5.804, 3.869, -2.052], [5.804, 0.0, -2.052], [1.935, 3.869, -2.052], [1.935, 0.0, -2.052], [0.0, 0.0, -0.684], [0.0, 3.869, -0.684], [3.869, 0.0, -0.684], [3.869, 3.869, -0.684], [0.0, 1.935, 0.684], [0.0, 5.804, 0.684], [3.869, 1.935, 0.684], [3.869, 5.804, 0.684], [1.935, 5.804, 2.052], [1.935, 1.935, 2.052], [5.804, 5.804, 2.052], [5.804, 1.935, 2.052], [1.935, 0.0, 3.42], [1.935, 3.869, 3.42], [5.804, 0.0, 3.42], [5.804, 3.869, 3.42], [3.869, 3.869, 4.788], [3.869, 0.0, 4.788], [7.738, 3.869, 4.788], [7.738, 0.0, 4.788], [3.885, 5.804, 6.16], [3.864, 1.935, 6.167], [7.685, 5.804, 6.165], [7.712, 1.935, 6.155], [1.916, 5.805, 7.449], [1.908, 1.935, 7.49], [5.793, 1.936, 7.566], [5.777, 5.805, 7.615], [5.776, 0.026, 8.94], [5.776, 3.846, 8.94], [1.9, 3.881, 8.909], [1.9, 7.728, 8.909], [3.861, 3.74, 10.424], [3.862, 0.134, 10.424], [7.674, 3.71, 10.429], [7.673, 0.163, 10.429], [1.889, 5.806, 10.645], [3.945, 5.806, 11.899], [7.579, 5.806, 11.988], [4.142, 1.937, 12.166], [7.328, 1.937, 12.115], [1.899, 3.716, 12.353], [1.899, 0.159, 12.352], [5.731, 4.018, 12.477], [5.731, 7.595, 12.478], [1.781, 5.806, 13.901], [1.662, 1.937, 14.081], [3.889, 4.285, 14.327], [3.888, 7.329, 14.327], [7.508, 3.838, 14.335], [7.509, 7.775, 14.335], [5.703, 1.938, 14.499], [5.889, 5.807, 14.878], [1.973, 0.04, 16.315], [1.973, 3.835, 16.316], [3.518, 5.807, 16.747], [3.513, 1.938, 15.797], [0.465, 5.807, 16.241], [0.309, 1.937, 16.426], [5.653, 0.122, 16.433], [5.653, 3.754, 16.434], [5.818, 5.807, 17.957], [5.825, 1.938, 18.181], [3.676, 0.463, 18.316], [3.675, 3.412, 18.316], [7.618, -0.118, 18.405], [7.619, 3.993, 18.405], [1.746, 5.807, 18.602], [1.606, 1.938, 18.718], [5.654, -0.072, 20.31], [5.654, 3.947, 20.311], [7.304, 5.807, 20.619], [7.198, 1.938, 20.38], [4.056, 5.807, 19.808], [4.088, 1.938, 20.703], [1.885, -0.064, 20.368], [1.884, 3.94, 20.368], [1.761, 5.807, 22.148], [1.806, 1.938, 21.942], [7.796, 0.179, 22.582], [7.795, 3.696, 22.582], [3.938, -0.423, 22.262], [3.937, 4.299, 22.262], [5.944, 5.807, 22.834], [5.821, 1.937, 22.571]]}}, {"contact_face": "(100)", "contact_strains_percent": [-2.2, -3.6], "area_angstrom2": 59.9, "formula": "Al42Ga18P36Pt36", "electron_barrier_eV": 0.53, "hole_barrier_eV": 1.73, "interface_energy_J_per_m2": 0.2, "rough_electron_barriers_at_the_semiconductors_upper_and_lower_faces_from_the_field_in_its_middle_eV": [0.68, 0.38], "k_mesh": [4, 4, 1], "largest_force_eV_per_angstrom": 0.118, "relaxation_settled": true, "thickest_mixed_layer_angstrom": 0.8, "contact_atoms": 54, "contact_atoms_over_3.6_angstrom_from_the_semiconductors": 30, "structure_from_the_learned_potential": {"lattice_angstrom": [[7.738, 0.0, 0.0], [0.0, 7.738, 0.0], [-3.8, 0.005, 39.808]], "species": ["Ga", "Ga", "Ga", "Ga", "Ga", "Ga", "Pt", "Pt", "Pt", "Pt", "Pt", "Pt", "Pt", "Al", "Al", "Al", "Al", "Al", "Pt", "P", "P", "P", "P", "Al", "Al", "Al", "Al", "P", "P", "P", "P", "Al", "Al", "Al", "Al", "P", "P", "P", "P", "Al", "Al", "Al", "Al", "P", "P", "P", "P", "Al", "Al", "Al", "Al", "P", "P", "P", "P", "Al", "Al", "Al", "Al", "P", "P", "P", "P", "Al", "Al", "Al", "Al", "P", "P", "P", "P", "Al", "Al", "Al", "Al", "P", "P", "P", "P", "Al", "Al", "Al", "Al", "P", "P", "P", "P", "Pt", "Al", "Al", "Al", "Al", "Al", "Pt", "Pt", "Pt", "Pt", "Pt", "Pt", "Pt", "Pt", "Ga", "Ga", "Pt", "Ga", "Ga", "Ga", "Ga", "Pt", "Pt", "Pt", "Pt", "Pt", "Pt", "Pt", "Pt", "Ga", "Ga", "Pt", "Pt", "Ga", "Ga", "Ga", "Ga", "Pt", "Pt", "Pt", "Pt", "Pt", "Pt", "Pt", "Pt"], "cartesian_positions_angstrom": [[7.63, 0.48, -15.332], [7.62, 3.396, -15.33], [3.81, 0.441, -15.375], [3.822, 3.437, -15.373], [5.568, 5.806, -15.177], [1.978, 5.809, -15.136], [7.64, 5.805, -13.692], [5.696, 3.845, -13.601], [5.692, 0.025, -13.602], [3.768, 1.937, -13.409], [7.724, 1.934, -13.269], [1.929, 3.875, -13.405], [1.93, -0.004, -13.404], [1.924, 5.804, -11.984], [3.947, 3.857, -11.79], [3.948, 0.022, -11.789], [7.551, 3.933, -11.79], [7.547, 7.676, -11.791], [5.745, 5.802, -11.399], [7.708, 1.936, -10.403], [3.64, 5.809, -10.3], [3.873, 1.939, -10.316], [0.225, 5.806, -10.221], [1.911, 1.934, -9.01], [5.806, 1.939, -8.974], [5.837, 5.807, -8.902], [1.958, 5.805, -8.616], [5.807, 3.867, -7.572], [5.807, 0.009, -7.572], [1.932, 3.789, -7.488], [1.933, 0.082, -7.487], [3.887, 3.857, -6.148], [3.888, 0.014, -6.147], [-0.018, 3.862, -6.143], [-0.018, 0.009, -6.144], [3.869, 5.804, -4.788], [3.869, 1.935, -4.788], [0.0, 5.804, -4.788], [0.0, 1.935, -4.788], [5.804, 1.935, -3.42], [5.804, 5.804, -3.42], [1.935, 1.935, -3.42], [1.935, 5.804, -3.42], [5.804, 3.869, -2.052], [5.804, 0.0, -2.052], [1.935, 3.869, -2.052], [1.935, 0.0, -2.052], [0.0, 0.0, -0.684], [0.0, 3.869, -0.684], [3.869, 0.0, -0.684], [3.869, 3.869, -0.684], [0.0, 1.935, 0.684], [0.0, 5.804, 0.684], [3.869, 1.935, 0.684], [3.869, 5.804, 0.684], [1.935, 5.804, 2.052], [1.935, 1.935, 2.052], [5.804, 5.804, 2.052], [5.804, 1.935, 2.052], [1.935, 0.0, 3.42], [1.935, 3.869, 3.42], [5.804, 0.0, 3.42], [5.804, 3.869, 3.42], [3.869, 3.869, 4.788], [3.869, 0.0, 4.788], [7.738, 3.869, 4.788], [7.738, 0.0, 4.788], [3.87, 5.804, 6.17], [3.871, 1.936, 6.17], [7.736, 5.791, 6.155], [7.737, 1.946, 6.162], [1.93, 1.953, 7.526], [1.925, 5.786, 7.522], [5.81, 1.953, 7.534], [5.813, 5.784, 7.527], [1.865, -0.001, 8.869], [5.875, 7.733, 8.874], [1.934, 3.872, 8.941], [5.798, 3.873, 8.95], [3.868, 7.698, 10.048], [0.001, 3.88, 10.326], [3.862, 3.85, 10.297], [0.004, 0.013, 10.372], [0.013, 5.792, 11.693], [3.883, 1.724, 11.647], [3.892, 6.003, 11.724], [-0.001, 1.973, 11.716], [3.836, 3.886, 12.782], [5.954, 5.76, 13.281], [5.841, 2.092, 13.22], [1.907, 2.102, 13.21], [1.806, 5.711, 13.298], [3.874, 7.718, 13.362], [5.812, 0.05, 14.825], [1.906, 7.758, 14.814], [5.811, 3.943, 14.998], [0.035, 1.963, 14.868], [3.832, 2.019, 14.973], [1.914, 3.938, 15.064], [3.871, 5.873, 15.352], [7.718, 5.903, 15.3], [1.903, 5.806, 16.927], [5.794, 5.853, 16.967], [5.806, 1.905, 17.017], [0.029, 3.581, 16.832], [0.094, 0.358, 16.835], [3.739, 0.352, 16.868], [3.83, 3.607, 16.964], [7.695, 5.785, 18.595], [3.848, 5.78, 18.598], [5.764, -0.021, 18.935], [1.905, 0.013, 18.564], [5.775, 3.853, 18.938], [1.885, 3.822, 18.592], [7.748, 1.911, 19.1], [3.794, 1.917, 19.124], [7.737, 4.116, 20.738], [3.82, 4.128, 20.782], [5.762, 5.787, 20.882], [1.91, 5.83, 20.706], [7.713, 7.496, 20.742], [3.843, 7.485, 20.8], [5.775, 1.938, 20.726], [1.906, 1.94, 20.743], [7.69, 1.942, 22.319], [3.871, 1.945, 22.33], [5.773, 3.855, 22.933], [1.923, 3.85, 22.75], [5.771, 0.022, 22.905], [1.924, 0.036, 22.768], [7.725, 5.81, 22.923], [3.828, 5.809, 23.041]]}, "structure_relaxed_in_r2scan": {"lattice_angstrom": [[7.738, 0.0, 0.0], [0.0, 7.738, 0.0], [-3.772, 0.0, 39.726]], "species": ["Ga", "Ga", "Ga", "Ga", "Ga", "Ga", "Pt", "Pt", "Pt", "Pt", "Pt", "Pt", "Pt", "Al", "Al", "Al", "Al", "Al", "Pt", "P", "P", "P", "P", "Al", "Al", "Al", "Al", "P", "P", "P", "P", "Al", "Al", "Al", "Al", "P", "P", "P", "P", "Al", "Al", "Al", "Al", "P", "P", "P", "P", "Al", "Al", "Al", "Al", "P", "P", "P", "P", "Al", "Al", "Al", "Al", "P", "P", "P", "P", "Al", "Al", "Al", "Al", "P", "P", "P", "P", "Al", "Al", "Al", "Al", "P", "P", "P", "P", "Al", "Al", "Al", "Al", "P", "P", "P", "P", "Pt", "Al", "Al", "Al", "Al", "Al", "Pt", "Pt", "Pt", "Pt", "Pt", "Pt", "Pt", "Pt", "Ga", "Ga", "Pt", "Ga", "Ga", "Ga", "Ga", "Pt", "Pt", "Pt", "Pt", "Pt", "Pt", "Pt", "Pt", "Ga", "Ga", "Pt", "Pt", "Ga", "Ga", "Ga", "Ga", "Pt", "Pt", "Pt", "Pt", "Pt", "Pt", "Pt", "Pt"], "cartesian_positions_angstrom": [[7.654, 0.481, -15.297], [7.637, 3.39, -15.295], [3.779, 0.455, -15.354], [3.796, 3.419, -15.353], [5.558, 5.801, -15.204], [1.957, 5.806, -15.134], [7.645, 5.807, -13.684], [5.682, 3.908, -13.586], [5.681, -0.034, -13.594], [3.843, 1.936, -13.359], [7.612, 1.936, -13.211], [1.91, 3.816, -13.44], [1.909, 0.058, -13.437], [1.923, 5.805, -12.1], [3.918, 3.87, -11.824], [3.922, 0.003, -11.827], [7.576, 3.955, -11.818], [7.572, 7.657, -11.819], [5.762, 5.807, -11.329], [7.702, 1.936, -10.425], [3.623, 5.806, -10.348], [3.863, 1.936, -10.357], [0.242, 5.806, -10.246], [1.909, 1.935, -9.05], [5.799, 1.936, -9.018], [5.85, 5.806, -8.885], [1.974, 5.806, -8.646], [5.804, 3.852, -7.572], [5.804, 0.021, -7.573], [1.938, 3.784, -7.505], [1.938, 0.088, -7.503], [3.885, 3.857, -6.161], [3.885, 0.013, -6.161], [-0.013, 3.863, -6.162], [-0.013, 0.007, -6.162], [3.869, 5.804, -4.788], [3.869, 1.935, -4.788], [0.0, 5.804, -4.788], [0.0, 1.935, -4.788], [5.804, 1.935, -3.42], [5.804, 5.804, -3.42], [1.935, 1.935, -3.42], [1.935, 5.804, -3.42], [5.804, 3.869, -2.052], [5.804, 0.0, -2.052], [1.935, 3.869, -2.052], [1.935, 0.0, -2.052], [0.0, 0.0, -0.684], [0.0, 3.869, -0.684], [3.869, 0.0, -0.684], [3.869, 3.869, -0.684], [0.0, 1.935, 0.684], [0.0, 5.804, 0.684], [3.869, 1.935, 0.684], [3.869, 5.804, 0.684], [1.935, 5.804, 2.052], [1.935, 1.935, 2.052], [5.804, 5.804, 2.052], [5.804, 1.935, 2.052], [1.935, 0.0, 3.42], [1.935, 3.869, 3.42], [5.804, 0.0, 3.42], [5.804, 3.869, 3.42], [3.869, 3.869, 4.788], [3.869, 0.0, 4.788], [7.738, 3.869, 4.788], [7.738, 0.0, 4.788], [3.87, 5.803, 6.165], [3.873, 1.936, 6.167], [7.737, 5.793, 6.151], [7.736, 1.944, 6.158], [1.93, 1.946, 7.536], [1.925, 5.79, 7.532], [5.81, 1.947, 7.548], [5.812, 5.788, 7.538], [1.87, -0.004, 8.876], [5.875, 7.73, 8.885], [1.925, 3.87, 8.935], [5.801, 3.873, 8.95], [3.869, 7.687, 10.082], [0.001, 3.882, 10.35], [3.853, 3.848, 10.295], [0.01, 0.005, 10.389], [0.029, 5.796, 11.715], [3.876, 1.72, 11.667], [3.895, 5.999, 11.749], [0.004, 1.965, 11.72], [3.808, 3.878, 12.762], [5.981, 5.773, 13.312], [5.853, 2.068, 13.232], [1.89, 2.08, 13.248], [1.785, 5.708, 13.364], [3.87, 7.707, 13.4], [5.837, 0.056, 14.824], [1.885, 7.766, 14.842], [5.793, 3.934, 14.966], [0.027, 1.979, 14.891], [3.831, 2.009, 14.965], [1.93, 3.926, 15.104], [3.875, 5.887, 15.347], [7.712, 5.884, 15.353], [1.922, 5.816, 16.952], [5.764, 5.839, 17.006], [5.782, 1.918, 16.989], [0.026, 3.601, 16.849], [0.082, 0.351, 16.873], [3.716, 0.36, 16.889], [3.815, 3.609, 16.982], [7.699, 5.793, 18.578], [3.826, 5.79, 18.629], [5.757, -0.019, 18.877], [1.903, 0.011, 18.62], [5.768, 3.864, 18.888], [1.888, 3.835, 18.633], [7.714, 1.926, 19.084], [3.821, 1.921, 19.131], [7.729, 4.094, 20.714], [3.817, 4.118, 20.773], [5.765, 5.792, 20.806], [1.874, 5.833, 20.73], [7.702, 7.519, 20.712], [3.837, 7.492, 20.78], [5.779, 1.939, 20.745], [1.91, 1.934, 20.683], [7.741, 1.936, 22.27], [3.847, 1.938, 22.307], [5.791, 3.859, 22.833], [1.944, 3.865, 22.752], [5.79, 0.01, 22.81], [1.946, 0.013, 22.784], [7.715, 5.805, 22.875], [3.868, 5.804, 22.988]]}}, {"contact_face": "(001)", "contact_strains_percent": [3.4, -3.6], "area_angstrom2": 59.9, "formula": "Al37Ga20P32Pt38", "electron_barrier_eV": 0.77, "hole_barrier_eV": 1.49, "interface_energy_J_per_m2": 0.32, "rough_electron_barriers_at_the_semiconductors_upper_and_lower_faces_from_the_field_in_its_middle_eV": [0.7, 0.84], "k_mesh": [4, 4, 1], "largest_force_eV_per_angstrom": 0.034, "relaxation_settled": true, "thickest_mixed_layer_angstrom": 0.2, "contact_atoms": 58, "contact_atoms_over_3.6_angstrom_from_the_semiconductors": 40, "structure_from_the_learned_potential": {"lattice_angstrom": [[7.738, 0.0, 0.0], [0.0, 7.738, 0.0], [3.86, -3.667, 37.954]], "species": ["Pt", "Pt", "Ga", "Pt", "Pt", "Ga", "Ga", "Ga", "Pt", "Pt", "Pt", "Pt", "Pt", "Pt", "Ga", "Ga", "Al", "Al", "Pt", "Al", "Al", "Pt", "P", "P", "P", "P", "Al", "Al", "Al", "Al", "P", "P", "P", "P", "Al", "Al", "Al", "Al", "P", "P", "P", "P", "Al", "Al", "Al", "Al", "P", "P", "P", "P", "Al", "Al", "Al", "Al", "P", "P", "P", "P", "Al", "Al", "Al", "Al", "P", "P", "P", "P", "Al", "Al", "Al", "Al", "P", "P", "P", "P", "Al", "Al", "Al", "Al", "P", "P", "P", "P", "Al", "Al", "Al", "Al", "Al", "Pt", "Pt", "Pt", "Pt", "Ga", "Ga", "Pt", "Pt", "Ga", "Pt", "Pt", "Ga", "Pt", "Pt", "Ga", "Ga", "Pt", "Pt", "Pt", "Pt", "Pt", "Pt", "Ga", "Ga", "Ga", "Ga", "Ga", "Ga", "Pt", "Pt", "Pt", "Pt", "Pt", "Pt", "Pt", "Pt", "Pt", "Pt", "Ga", "Ga"], "cartesian_positions_angstrom": [[3.425, 3.732, -15.764], [0.437, 3.727, -15.767], [5.805, 5.368, -15.601], [4.289, 7.612, -15.718], [7.316, 7.616, -15.715], [1.937, 1.535, -15.602], [1.938, 5.954, -15.582], [5.806, 2.047, -15.449], [0.035, 1.883, -13.728], [3.84, 1.884, -13.73], [1.937, 7.62, -13.599], [3.809, 5.652, -13.706], [0.065, 5.652, -13.709], [5.806, 3.819, -13.51], [5.805, 7.275, -13.613], [1.934, 3.766, -13.589], [3.69, 7.605, -11.852], [0.187, 7.607, -11.85], [5.805, 1.304, -11.847], [4.01, 3.916, -11.786], [7.604, 3.92, -11.787], [1.935, 2.081, -11.496], [0.02, 5.804, -10.282], [3.853, 5.802, -10.282], [4.051, 1.979, -10.318], [7.555, 1.98, -10.319], [5.806, 5.864, -8.957], [1.937, 5.742, -8.925], [1.932, 1.874, -8.941], [5.803, 1.99, -8.708], [1.935, 3.808, -7.564], [1.936, 7.701, -7.567], [5.804, 3.972, -7.491], [5.804, 7.734, -7.499], [3.856, 3.87, -6.148], [3.854, -0.0, -6.151], [0.015, 3.87, -6.149], [0.017, -0.001, -6.152], [3.869, 5.804, -4.788], [3.869, 1.935, -4.788], [0.0, 5.804, -4.788], [0.0, 1.935, -4.788], [5.804, 1.935, -3.42], [5.804, 5.804, -3.42], [1.935, 1.935, -3.42], [1.935, 5.804, -3.42], [5.804, 3.869, -2.052], [5.804, 0.0, -2.052], [1.935, 3.869, -2.052], [1.935, 0.0, -2.052], [0.0, 0.0, -0.684], [0.0, 3.869, -0.684], [3.869, 0.0, -0.684], [3.869, 3.869, -0.684], [0.0, 1.935, 0.684], [0.0, 5.804, 0.684], [3.869, 1.935, 0.684], [3.869, 5.804, 0.684], [1.935, 5.804, 2.052], [1.935, 1.935, 2.052], [5.804, 5.804, 2.052], [5.804, 1.935, 2.052], [1.935, 0.0, 3.42], [1.935, 3.869, 3.42], [5.804, 0.0, 3.42], [5.804, 3.869, 3.42], [3.869, 3.869, 4.788], [3.869, 0.0, 4.788], [7.738, 3.869, 4.788], [7.738, 0.0, 4.788], [3.862, 5.802, 6.176], [3.89, 1.935, 6.156], [7.74, 5.802, 6.176], [7.72, 1.936, 6.157], [1.937, 1.982, 7.464], [1.932, 5.778, 7.538], [5.801, 5.825, 7.538], [5.805, 1.904, 7.56], [5.803, 3.877, 8.845], [1.932, 0.043, 8.886], [5.802, 7.719, 8.933], [1.936, 3.846, 8.998], [3.865, 7.623, 10.4], [-0.002, 7.619, 10.402], [4.085, 3.94, 10.485], [7.517, 3.937, 10.489], [1.927, 1.971, 10.576], [3.853, 1.902, 12.033], [7.738, 1.893, 12.032], [4.003, 5.855, 12.137], [7.598, 5.853, 12.141], [1.932, 4.414, 12.278], [5.796, 0.124, 12.316], [1.931, 7.65, 12.379], [5.8, 3.782, 12.428], [1.936, 1.717, 14.194], [0.409, 3.872, 14.257], [3.458, 3.889, 14.257], [5.8, 5.588, 14.235], [4.205, 0.079, 14.296], [7.395, 0.087, 14.292], [5.796, 2.233, 14.374], [1.925, 6.159, 14.433], [1.919, 0.154, 16.343], [5.788, 4.01, 16.267], [3.905, 2.012, 16.288], [7.763, 5.873, 16.255], [3.812, 5.875, 16.269], [7.667, 2.011, 16.298], [5.797, 0.016, 16.283], [1.928, 3.878, 16.295], [5.794, 2.336, 18.293], [1.925, 6.2, 18.321], [5.791, 5.545, 18.345], [1.921, 1.681, 18.399], [4.194, 0.063, 18.247], [0.33, 3.934, 18.248], [7.401, 0.05, 18.249], [3.528, 3.924, 18.252], [1.914, -0.006, 20.512], [5.783, 3.904, 20.432], [3.822, 1.989, 20.235], [7.701, 5.85, 20.215], [3.866, 5.854, 20.209], [7.744, 1.99, 20.226], [5.792, 0.094, 20.187], [1.923, 3.972, 20.228]]}, "structure_relaxed_in_r2scan": {"lattice_angstrom": [[7.738, 0.0, 0.0], [0.0, 7.738, 0.0], [3.846, -3.684, 38.026]], "species": ["Pt", "Pt", "Ga", "Pt", "Pt", "Ga", "Ga", "Ga", "Pt", "Pt", "Pt", "Pt", "Pt", "Pt", "Ga", "Ga", "Al", "Al", "Pt", "Al", "Al", "Pt", "P", "P", "P", "P", "Al", "Al", "Al", "Al", "P", "P", "P", "P", "Al", "Al", "Al", "Al", "P", "P", "P", "P", "Al", "Al", "Al", "Al", "P", "P", "P", "P", "Al", "Al", "Al", "Al", "P", "P", "P", "P", "Al", "Al", "Al", "Al", "P", "P", "P", "P", "Al", "Al", "Al", "Al", "P", "P", "P", "P", "Al", "Al", "Al", "Al", "P", "P", "P", "P", "Al", "Al", "Al", "Al", "Al", "Pt", "Pt", "Pt", "Pt", "Ga", "Ga", "Pt", "Pt", "Ga", "Pt", "Pt", "Ga", "Pt", "Pt", "Ga", "Ga", "Pt", "Pt", "Pt", "Pt", "Pt", "Pt", "Ga", "Ga", "Ga", "Ga", "Ga", "Ga", "Pt", "Pt", "Pt", "Pt", "Pt", "Pt", "Pt", "Pt", "Pt", "Pt", "Ga", "Ga"], "cartesian_positions_angstrom": [[3.405, 3.709, -15.831], [0.457, 3.704, -15.833], [5.809, 5.381, -15.588], [4.33, 7.62, -15.824], [7.274, 7.634, -15.816], [1.938, 1.53, -15.531], [1.938, 5.949, -15.581], [5.804, 2.067, -15.466], [0.025, 1.84, -13.755], [3.852, 1.839, -13.759], [1.938, 7.6, -13.494], [3.851, 5.66, -13.783], [0.023, 5.662, -13.785], [5.807, 3.776, -13.447], [5.802, 7.384, -13.705], [1.934, 3.839, -13.679], [3.765, 7.477, -11.874], [0.107, 7.477, -11.877], [5.806, 1.256, -11.812], [3.973, 3.972, -11.807], [7.637, 3.976, -11.806], [1.934, 2.315, -11.629], [0.009, 5.773, -10.227], [3.862, 5.77, -10.227], [3.968, 1.922, -10.335], [7.64, 1.925, -10.334], [5.804, 5.86, -8.908], [1.936, 5.741, -8.891], [1.935, 1.879, -8.963], [5.803, 2.005, -8.813], [1.935, 3.799, -7.548], [1.935, 7.712, -7.559], [5.804, 3.942, -7.499], [5.804, 7.774, -7.517], [3.858, 3.864, -6.158], [3.86, 0.006, -6.165], [0.012, 3.864, -6.158], [0.009, 0.006, -6.165], [3.869, 5.804, -4.788], [3.869, 1.935, -4.788], [0.0, 5.804, -4.788], [0.0, 1.935, -4.788], [5.804, 1.935, -3.42], [5.804, 5.804, -3.42], [1.935, 1.935, -3.42], [1.935, 5.804, -3.42], [5.804, 3.869, -2.052], [5.804, 0.0, -2.052], [1.935, 3.869, -2.052], [1.935, 0.0, -2.052], [0.0, 0.0, -0.684], [0.0, 3.869, -0.684], [3.869, 0.0, -0.684], [3.869, 3.869, -0.684], [0.0, 1.935, 0.684], [0.0, 5.804, 0.684], [3.869, 1.935, 0.684], [3.869, 5.804, 0.684], [1.935, 5.804, 2.052], [1.935, 1.935, 2.052], [5.804, 5.804, 2.052], [5.804, 1.935, 2.052], [1.935, 0.0, 3.42], [1.935, 3.869, 3.42], [5.804, 0.0, 3.42], [5.804, 3.869, 3.42], [3.869, 3.869, 4.788], [3.869, 0.0, 4.788], [7.738, 3.869, 4.788], [7.738, 0.0, 4.788], [3.864, 5.804, 6.172], [3.886, 1.935, 6.154], [7.741, 5.804, 6.172], [7.72, 1.936, 6.154], [1.933, 1.986, 7.472], [1.934, 5.775, 7.539], [5.802, 5.832, 7.55], [5.803, 1.907, 7.564], [5.802, 3.876, 8.847], [1.932, 0.042, 8.89], [5.801, 7.733, 8.946], [1.932, 3.854, 9.006], [3.847, 7.629, 10.411], [0.016, 7.63, 10.412], [4.112, 3.936, 10.512], [7.49, 3.935, 10.514], [1.931, 1.982, 10.617], [3.873, 1.903, 12.046], [7.727, 1.901, 12.044], [3.986, 5.863, 12.115], [7.616, 5.863, 12.118], [1.931, 4.427, 12.262], [5.8, 0.091, 12.253], [1.932, 7.679, 12.45], [5.801, 3.814, 12.455], [1.935, 1.709, 14.253], [0.438, 3.875, 14.246], [3.426, 3.895, 14.244], [5.804, 5.578, 14.258], [4.259, 0.036, 14.262], [7.344, 0.053, 14.262], [5.796, 2.233, 14.364], [1.928, 6.162, 14.467], [1.912, 0.159, 16.404], [5.782, 4.011, 16.302], [3.906, 1.996, 16.223], [7.776, 5.865, 16.262], [3.793, 5.871, 16.286], [7.656, 1.996, 16.246], [5.795, 0.012, 16.286], [1.93, 3.872, 16.305], [5.789, 2.326, 18.354], [1.911, 6.206, 18.357], [5.784, 5.513, 18.392], [1.913, 1.657, 18.465], [4.211, 0.094, 18.231], [0.31, 3.878, 18.218], [7.374, 0.067, 18.236], [3.553, 3.863, 18.224], [1.9, 0.008, 20.632], [5.768, 3.938, 20.61], [3.836, 1.98, 20.243], [7.716, 5.839, 20.159], [3.83, 5.851, 20.145], [7.7, 1.982, 20.225], [5.782, 0.026, 20.188], [1.918, 3.982, 20.179]]}}, {"contact_face": "(110)", "contact_strains_percent": [5.7, -2.2], "area_angstrom2": 89.8, "formula": "Al62Ga26P54Pt49", "electron_barrier_eV": 0.72, "hole_barrier_eV": 1.54, "interface_energy_J_per_m2": 0.35, "k_mesh": [4, 2, 1], "largest_force_eV_per_angstrom": 0.063, "relaxation_settled": true, "thickest_mixed_layer_angstrom": 2.3, "contact_atoms": 75, "contact_atoms_over_3.6_angstrom_from_the_semiconductors": 41, "structure_from_the_learned_potential": {"lattice_angstrom": [[7.738, 0.0, 0.0], [0.0, 11.608, 0.0], [-3.456, -0.233, 39.187]], "species": ["Ga", "Ga", "Ga", "Pt", "Ga", "Pt", "Pt", "Pt", "Pt", "Pt", "Pt", "Pt", "Ga", "Ga", "Ga", "Ga", "Pt", "Pt", "Pt", "Pt", "Pt", "Pt", "Pt", "Pt", "Al", "Al", "Al", "Al", "Al", "Al", "P", "Pt", "P", "P", "P", "P", "P", "Al", "Al", "Al", "Al", "Al", "Al", "P", "P", "P", "P", "P", "P", "Al", "Al", "Al", "Al", "Al", "Al", "P", "P", "P", "P", "P", "P", "Al", "Al", "Al", "Al", "Al", "Al", "P", "P", "P", "P", "P", "P", "Al", "Al", "Al", "Al", "Al", "Al", "P", "P", "P", "P", "P", "P", "Al", "Al", "Al", "Al", "Al", "Al", "P", "P", "P", "P", "P", "P", "Al", "Al", "Al", "Al", "Al", "Al", "P", "P", "P", "P", "P", "P", "Al", "Al", "Al", "Al", "Al", "Al", "P", "P", "P", "P", "P", "P", "Al", "Al", "Al", "Al", "Al", "Al", "P", "P", "P", "P", "P", "P", "Ga", "Al", "Al", "Al", "Al", "Al", "Ga", "Al", "Al", "Al", "Pt", "Pt", "Pt", "Pt", "Pt", "Pt", "Pt", "Pt", "Ga", "Ga", "Ga", "Ga", "Pt", "Pt", "Pt", "Pt", "Ga", "Ga", "Ga", "Ga", "Pt", "Pt", "Pt", "Pt", "Pt", "Pt", "Pt", "Pt", "Ga", "Ga", "Ga", "Ga", "Pt", "Pt", "Pt", "Pt", "Pt", "Pt", "Pt", "Pt", "Ga", "Ga", "Ga", "Ga", "Pt", "Pt", "Pt", "Pt"], "cartesian_positions_angstrom": [[5.285, 8.61, -15.859], [1.391, 2.888, -15.712], [5.473, 2.777, -15.697], [5.378, 11.292, -15.937], [1.705, 8.624, -15.71], [1.611, 11.315, -15.771], [1.495, 5.644, -15.753], [5.381, 5.926, -15.557], [7.367, 9.627, -14.678], [7.215, 4.189, -14.502], [3.566, 9.74, -14.459], [3.452, 3.96, -14.681], [7.421, 0.846, -14.328], [7.503, 6.802, -14.299], [3.429, 0.962, -14.176], [3.361, 6.573, -14.095], [5.484, 7.997, -13.316], [1.405, 2.447, -13.216], [5.416, 2.44, -13.192], [5.491, 11.271, -13.195], [1.709, 8.222, -12.991], [1.594, 11.153, -12.917], [1.464, 5.296, -12.739], [5.218, 5.185, -12.615], [3.382, 3.675, -11.964], [7.286, 3.768, -11.865], [7.364, 7.515, -11.703], [7.303, 0.268, -11.633], [3.751, 7.849, -11.579], [3.659, 0.027, -11.558], [0.856, 9.68, -11.137], [6.246, 9.633, -11.053], [4.074, 5.785, -10.445], [0.156, 5.675, -10.374], [3.716, 1.998, -10.258], [7.581, 2.049, -10.188], [3.989, 9.731, -10.174], [5.918, 5.783, -8.962], [2.088, 5.736, -9.015], [1.984, 9.665, -8.969], [5.654, 1.986, -8.868], [1.822, 1.956, -8.878], [5.84, 9.678, -8.695], [1.974, 7.705, -7.63], [1.864, 11.582, -7.566], [1.938, 3.887, -7.527], [5.873, 7.683, -7.496], [5.784, 3.906, -7.511], [5.773, 0.054, -7.471], [3.811, -0.005, -6.151], [3.86, 3.879, -6.145], [3.887, 7.734, -6.17], [-0.023, 0.007, -6.132], [-0.006, 3.879, -6.16], [0.068, 7.723, -6.156], [3.869, 1.935, -4.788], [3.869, 5.804, -4.788], [3.869, 9.673, -4.788], [0.0, 1.935, -4.788], [0.0, 5.804, -4.788], [0.0, 9.673, -4.788], [5.804, 9.673, -3.42], [5.804, 1.935, -3.42], [5.804, 5.804, -3.42], [1.935, 9.673, -3.42], [1.935, 1.935, -3.42], [1.935, 5.804, -3.42], [5.804, 11.608, -2.052], [5.804, 3.869, -2.052], [5.804, 7.738, -2.052], [1.935, 11.608, -2.052], [1.935, 3.869, -2.052], [1.935, 7.738, -2.052], [0.0, 7.738, -0.684], [0.0, 0.0, -0.684], [0.0, 3.869, -0.684], [3.869, 7.738, -0.684], [3.869, 0.0, -0.684], [3.869, 3.869, -0.684], [0.0, 9.673, 0.684], [0.0, 1.935, 0.684], [0.0, 5.804, 0.684], [3.869, 9.673, 0.684], [3.869, 1.935, 0.684], [3.869, 5.804, 0.684], [1.935, 5.804, 2.052], [1.935, 9.673, 2.052], [1.935, 1.935, 2.052], [5.804, 5.804, 2.052], [5.804, 9.673, 2.052], [5.804, 1.935, 2.052], [1.935, 7.738, 3.42], [1.935, 11.608, 3.42], [1.935, 3.869, 3.42], [5.804, 7.738, 3.42], [5.804, 11.608, 3.42], [5.804, 3.869, 3.42], [3.869, 3.869, 4.788], [3.869, 7.738, 4.788], [3.869, 0.0, 4.788], [7.738, 3.869, 4.788], [7.738, 7.738, 4.788], [7.738, 0.0, 4.788], [3.869, 5.824, 6.162], [3.869, 9.66, 6.164], [3.869, 1.93, 6.147], [7.738, 5.819, 6.177], [7.738, 9.664, 6.169], [7.739, 1.927, 6.154], [1.939, 1.918, 7.505], [5.8, 1.918, 7.504], [5.801, 9.644, 7.533], [1.938, 9.644, 7.534], [5.794, 5.848, 7.537], [1.945, 5.848, 7.538], [5.784, 3.874, 8.831], [1.951, 3.872, 8.833], [1.956, 11.584, 8.883], [5.781, 11.583, 8.88], [1.933, 7.758, 8.997], [5.809, 7.757, 8.996], [7.735, 3.942, 10.129], [3.868, 3.853, 10.205], [-0.003, 11.559, 10.189], [3.871, 11.56, 10.279], [3.873, 7.761, 10.386], [0.002, 7.751, 10.403], [7.738, 1.974, 11.392], [3.869, 1.912, 11.602], [3.872, 5.724, 11.627], [0.006, 5.724, 11.676], [0.005, 9.764, 11.742], [3.874, 9.725, 11.841], [5.959, 2.003, 12.863], [1.797, 2.001, 12.868], [5.788, 5.387, 13.025], [1.962, 5.374, 13.031], [5.866, 10.244, 13.161], [1.885, 10.26, 13.159], [0.013, 7.698, 14.534], [3.878, 7.966, 14.43], [3.904, 1.695, 14.468], [7.731, 2.47, 15.139], [5.567, 3.624, 14.787], [2.17, 3.579, 14.765], [1.756, 0.474, 14.844], [6.023, 0.433, 14.867], [2.075, 6.419, 15.206], [5.687, 6.438, 15.195], [5.825, 9.173, 15.396], [1.927, 9.174, 15.384], [3.887, 10.845, 15.882], [3.869, 4.903, 16.412], [0.018, 10.671, 16.328], [0.011, 5.153, 16.147], [3.862, 2.268, 16.881], [-0.003, 1.379, 17.355], [3.881, 7.595, 17.179], [0.003, 7.712, 17.221], [5.981, 3.096, 17.892], [5.799, 9.006, 18.071], [1.747, 3.106, 17.891], [1.95, 9.004, 18.05], [5.37, -0.015, 17.814], [5.865, 5.651, 17.902], [2.364, -0.026, 17.768], [1.886, 5.673, 17.948], [-0.005, 4.157, 19.409], [0.005, 10.37, 18.974], [3.858, 4.009, 19.194], [3.866, 9.765, 19.422], [0.004, 1.363, 19.864], [-0.007, 6.894, 19.599], [3.897, 1.4, 19.455], [3.847, 7.118, 19.63], [5.763, 2.812, 20.881], [6.039, 8.634, 20.758], [1.962, 2.818, 20.909], [1.679, 8.61, 20.722], [5.72, 11.559, 20.627], [5.657, 5.714, 20.663], [2.068, 11.598, 20.538], [2.065, 5.712, 20.764], [0.073, 4.388, 21.982], [0.011, 10.352, 21.731], [3.831, 4.385, 21.994], [3.921, 10.104, 21.94], [-0.019, 1.413, 22.506], [-0.036, 7.026, 22.269], [3.884, 1.266, 22.384], [3.931, 7.372, 22.313]]}, "structure_relaxed_in_r2scan": {"lattice_angstrom": [[7.738, 0.0, 0.0], [0.0, 11.608, 0.0], [-3.439, -0.223, 39.16]], "species": ["Ga", "Ga", "Ga", "Pt", "Ga", "Pt", "Pt", "Pt", "Pt", "Pt", "Pt", "Pt", "Ga", "Ga", "Ga", "Ga", "Pt", "Pt", "Pt", "Pt", "Pt", "Pt", "Pt", "Pt", "Al", "Al", "Al", "Al", "Al", "Al", "P", "Pt", "P", "P", "P", "P", "P", "Al", "Al", "Al", "Al", "Al", "Al", "P", "P", "P", "P", "P", "P", "Al", "Al", "Al", "Al", "Al", "Al", "P", "P", "P", "P", "P", "P", "Al", "Al", "Al", "Al", "Al", "Al", "P", "P", "P", "P", "P", "P", "Al", "Al", "Al", "Al", "Al", "Al", "P", "P", "P", "P", "P", "P", "Al", "Al", "Al", "Al", "Al", "Al", "P", "P", "P", "P", "P", "P", "Al", "Al", "Al", "Al", "Al", "Al", "P", "P", "P", "P", "P", "P", "Al", "Al", "Al", "Al", "Al", "Al", "P", "P", "P", "P", "P", "P", "Al", "Al", "Al", "Al", "Al", "Al", "P", "P", "P", "P", "P", "P", "Ga", "Al", "Al", "Al", "Al", "Al", "Ga", "Al", "Al", "Al", "Pt", "Pt", "Pt", "Pt", "Pt", "Pt", "Pt", "Pt", "Ga", "Ga", "Ga", "Ga", "Pt", "Pt", "Pt", "Pt", "Ga", "Ga", "Ga", "Ga", "Pt", "Pt", "Pt", "Pt", "Pt", "Pt", "Pt", "Pt", "Ga", "Ga", "Ga", "Ga", "Pt", "Pt", "Pt", "Pt", "Pt", "Pt", "Pt", "Pt", "Ga", "Ga", "Ga", "Ga", "Pt", "Pt", "Pt", "Pt"], "cartesian_positions_angstrom": [[5.27, 8.618, -15.876], [1.358, 2.868, -15.66], [5.489, 2.759, -15.666], [5.354, 11.263, -15.984], [1.705, 8.635, -15.725], [1.649, 11.305, -15.781], [1.514, 5.614, -15.731], [5.357, 5.925, -15.531], [7.36, 9.668, -14.718], [7.204, 4.239, -14.473], [3.552, 9.699, -14.432], [3.452, 3.79, -14.655], [7.419, 0.746, -14.419], [7.492, 6.815, -14.295], [3.437, 1.015, -14.144], [3.388, 6.645, -14.137], [5.51, 8.058, -13.3], [1.25, 2.43, -13.144], [5.597, 2.361, -13.139], [5.461, 11.227, -13.225], [1.654, 8.237, -12.974], [1.617, 11.16, -12.941], [1.596, 5.278, -12.862], [5.127, 5.147, -12.637], [3.395, 3.5, -12.033], [7.267, 3.862, -11.83], [7.357, 7.548, -11.691], [7.309, 0.465, -11.764], [3.725, 7.797, -11.619], [3.672, -0.006, -11.56], [0.896, 9.747, -11.156], [6.335, 9.726, -11.048], [4.056, 5.759, -10.46], [0.112, 5.713, -10.356], [3.716, 1.948, -10.236], [7.596, 2.104, -10.163], [4.01, 9.682, -10.214], [5.88, 5.778, -8.956], [2.084, 5.729, -9.052], [2.019, 9.681, -8.988], [5.66, 1.982, -8.868], [1.823, 1.952, -8.864], [5.837, 9.682, -8.709], [1.972, 7.706, -7.652], [1.872, 11.577, -7.559], [1.932, 3.898, -7.529], [5.865, 7.684, -7.504], [5.775, 3.903, -7.504], [5.772, 0.051, -7.471], [3.814, -0.006, -6.154], [3.85, 3.879, -6.15], [3.878, 7.737, -6.184], [-0.021, 0.004, -6.138], [-0.009, 3.879, -6.167], [0.068, 7.723, -6.171], [3.869, 1.935, -4.788], [3.869, 5.804, -4.788], [3.869, 9.673, -4.788], [0.0, 1.935, -4.788], [0.0, 5.804, -4.788], [0.0, 9.673, -4.788], [5.804, 9.673, -3.42], [5.804, 1.935, -3.42], [5.804, 5.804, -3.42], [1.935, 9.673, -3.42], [1.935, 1.935, -3.42], [1.935, 5.804, -3.42], [5.804, 11.608, -2.052], [5.804, 3.869, -2.052], [5.804, 7.738, -2.052], [1.935, 11.608, -2.052], [1.935, 3.869, -2.052], [1.935, 7.738, -2.052], [0.0, 7.738, -0.684], [0.0, 0.0, -0.684], [0.0, 3.869, -0.684], [3.869, 7.738, -0.684], [3.869, 0.0, -0.684], [3.869, 3.869, -0.684], [0.0, 9.673, 0.684], [0.0, 1.935, 0.684], [0.0, 5.804, 0.684], [3.869, 9.673, 0.684], [3.869, 1.935, 0.684], [3.869, 5.804, 0.684], [1.935, 5.804, 2.052], [1.935, 9.673, 2.052], [1.935, 1.935, 2.052], [5.804, 5.804, 2.052], [5.804, 9.673, 2.052], [5.804, 1.935, 2.052], [1.935, 7.738, 3.42], [1.935, 11.608, 3.42], [1.935, 3.869, 3.42], [5.804, 7.738, 3.42], [5.804, 11.608, 3.42], [5.804, 3.869, 3.42], [3.869, 3.869, 4.788], [3.869, 7.738, 4.788], [3.869, 0.0, 4.788], [7.738, 3.869, 4.788], [7.738, 7.738, 4.788], [7.738, 0.0, 4.788], [3.869, 5.821, 6.16], [3.869, 9.659, 6.164], [3.869, 1.929, 6.147], [7.739, 5.817, 6.174], [7.74, 9.662, 6.168], [7.739, 1.926, 6.154], [1.938, 1.914, 7.516], [5.8, 1.916, 7.515], [5.802, 9.634, 7.541], [1.937, 9.635, 7.544], [5.794, 5.841, 7.544], [1.944, 5.841, 7.547], [5.785, 3.872, 8.839], [1.95, 3.87, 8.841], [1.953, 11.575, 8.884], [5.784, 11.575, 8.879], [1.938, 7.746, 8.998], [5.805, 7.744, 8.994], [7.736, 3.926, 10.154], [3.869, 3.859, 10.221], [-0.004, 11.546, 10.207], [3.872, 11.55, 10.282], [3.874, 7.748, 10.402], [-0.0, 7.725, 10.4], [7.741, 1.955, 11.418], [3.862, 1.904, 11.583], [3.87, 5.72, 11.657], [0.003, 5.71, 11.705], [-0.0, 9.729, 11.739], [3.878, 9.716, 11.847], [5.921, 1.973, 12.854], [1.822, 1.965, 12.877], [5.777, 5.322, 13.047], [1.965, 5.325, 13.056], [5.874, 10.233, 13.168], [1.875, 10.236, 13.15], [0.008, 7.583, 14.524], [3.878, 8.06, 14.486], [3.894, 1.635, 14.551], [7.76, 2.513, 15.11], [5.563, 3.566, 14.795], [2.219, 3.548, 14.762], [1.715, 0.42, 14.823], [6.058, 0.418, 14.857], [2.129, 6.414, 15.228], [5.623, 6.423, 15.206], [5.904, 9.139, 15.397], [1.85, 9.131, 15.374], [3.888, 10.868, 15.89], [3.868, 4.882, 16.461], [0.019, 10.778, 16.412], [0.004, 5.172, 16.2], [3.865, 2.277, 16.93], [-0.001, 1.532, 17.375], [3.873, 7.648, 17.195], [0.008, 7.707, 17.201], [5.97, 3.188, 17.874], [5.831, 9.032, 18.049], [1.773, 3.172, 17.926], [1.922, 9.051, 18.017], [5.417, 0.005, 17.785], [5.846, 5.725, 17.958], [2.314, 0.01, 17.72], [1.886, 5.726, 17.995], [-0.013, 4.194, 19.419], [0.004, 10.369, 19.021], [3.869, 4.046, 19.222], [3.866, 9.756, 19.345], [0.012, 1.365, 19.871], [-0.008, 6.854, 19.601], [3.92, 1.448, 19.425], [3.848, 7.17, 19.646], [5.808, 2.856, 20.915], [6.072, 8.659, 20.736], [1.939, 2.848, 20.905], [1.664, 8.582, 20.666], [5.673, 11.588, 20.603], [5.616, 5.766, 20.716], [2.133, 11.62, 20.475], [2.125, 5.736, 20.806], [0.088, 4.377, 21.996], [0.029, 10.392, 21.647], [3.841, 4.336, 22.001], [3.931, 10.095, 21.874], [-0.006, 1.42, 22.497], [-0.026, 7.019, 22.248], [3.887, 1.318, 22.339], [3.948, 7.447, 22.322]]}}], "notes_on_the_results": {"notes": ["in 1 of its 4 cells the two crystals have mixed, so the interface isn't abrupt: the barrier there is that of the mixed layer found, and not of the contact's own crystal and face, and the interface energy includes the heat of that reaction, as far as this thin cell and short search let it go", "the search could add or remove atoms at the chemical potentials given, as if from a reservoir, and the interface energy includes what that gained; had the two crystals been their only source, with pure elements left over, the same cells would give 1.09 J/m², or less if those elements reacted in turn"]}, "run_times": ["structure search with the learned potential PET-MAD, 7 runs (127 to 219 atoms): 577 to 1,305 s each on 16 vCPUs (AMD EPYC, Intel Xeon).", "r²SCAN relaxation in our DFT code, 4 runs (127 to 191 atoms): 75 to 306 s each on 16 vCPUs (AMD EPYC, Intel Xeon).", "r²SCAN single point in our DFT code (134 atoms): 880 s on 16 vCPUs (Intel Xeon).", "r²SCAN single point in our DFT code, 3 runs (127 to 191 atoms): 113 to 350 s each on 16 vCPUs (AMD EPYC, Intel Xeon)."]}